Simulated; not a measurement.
{"formula": "Ag7VF12", "space_group": "R-3", "property": "orbital make-up of the electronic states", "method": {"name": "r²SCAN, with Löwdin's projections of the states", "program": "our DFT code", "known_error": "In our tests on 61 crystals, our DFT code and VASP agreed within 0.05 eV on a centre and 1 point on a share nine times in ten, but another choice of orbitals often changes a share by 10 to 60% of itself, and typically moves a centre by 0.1 eV, or by 0.3 for an early metal's d and 0.7 for a metal's p."}, "notes": ["Our DFT code projects the states on free atoms' orbitals, made orthogonal by Löwdin's method, and our own script averages over energy, so counts and shares are approximate.", "A shell's centre is the mean energy of the middle 80% of its filled states, over all its element's atoms, and its marks are the means around their 10% and 90% points. Its count includes its share of the bonds, so a formally empty shell has one too.", "What a shell has below the lowest energy that is counted, as in the 2s bands of N, O and F, is left out, so its count can be short.", "Energies are from the valence-band top, and states are counted down to −12 eV. A shell may have gaps between its marks, so its centre is a mean and needn't be a level. Weight in a distant band can pull a mark far out, and the centre too.", "The shares of the highest filled and the lowest empty state are means over any states that are degenerate with them. Those within 0.3 eV can differ, since a flatter band nearby can outweigh that state.", "The rest of the states lies in shells that aren't named, such as most elements' outer s, or in no orbital, as between the atoms. Most metals' empty p shells aren't projected on, so their neighbours' counts and shares take in part of that weight.", "The remaining notes are on the crystal's structure and ground state.", "r²SCAN can choose the wrong magnetic order, or give one to a crystal that really has none."], "caution": "The crystal's structure or ground state is in some doubt; see the notes after the results.", "structure": {"cell": {"a": 10.376, "c": 9.678}, "sites": [["Ag", "3a", 0, 0, 0], ["Ag", "18f", 0.0684, 0.4419, 0.8198], ["V", "3b", 0, 0, 0.5], ["F", "18f", -0.0506, 0.8368, 0.6052], ["F", "18f", 0.1261, 0.6774, 0.7755]], "relaxed_in": "r²SCAN", "starting_structure": "a calculated one from the Alexandria database"}, "values": {"filled_shells": {"Ag 4d": {"electrons_per_atom": 9.9, "centre_eV": -1.55, "lower_mark_eV": -3.6, "upper_mark_eV": -0.6}, "V 3d": {"electrons_per_atom": 2.7, "centre_eV": -5.82, "lower_mark_eV": -7.1, "upper_mark_eV": -0.5}, "F 2p": {"electrons_per_atom": 5.6, "centre_eV": -4.67, "lower_mark_eV": -6.4, "upper_mark_eV": -2.4}}, "shares_within_0.3_eV_of_the_valence_band_top_percent": {"Ag 4d": 63, "F 2p": 26, "V 3d": 6, "the rest": 5}, "shares_within_0.3_eV_of_the_conduction_band_bottom_percent": {"V 3d": 64, "F 2p": 23, "Ag 4d": 10, "the rest": 2}, "shares_of_the_highest_filled_state_percent": {"Ag 4d": 65, "F 2p": 29, "the rest": 5}, "shares_of_the_lowest_empty_state_percent": {"V 3d": 73, "F 2p": 21, "Ag 4d": 2, "the rest": 3}}, "ground_state": {"method": "r²SCAN", "program": "our DFT code", "energy_above_hull_meV_per_atom": 31, "magnetic_order": "ferrimagnetic", "kind_of_order_is_decided_in_this_method": false}, "notes_on_the_results": {"notes": ["The remaining notes are on the crystal's structure and ground state.", "The crystal's relaxation moved far from the starting structure.", "The magnetic order is undecided, since the lowest states are too close to rank with confidence.", "In r²SCAN, a gap as narrow as this crystal's is often half the real one, or less."]}, "run_times": {"this_property": ["Our DFT code, r²SCAN single point with density of states (20 atoms, 5×5×5 k-mesh, 9×9×9 k-mesh for the density of states, spin-polarised): 77 s on 16 vCPUs (AMD EPYC)."]}}